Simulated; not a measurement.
{"fragment": "SiCl2OCH(CH3)2", "formula": "SiC3H7OCl2", "face": "C54-TiSi₂(131)", "about": "Part of a network of reactions for the thermal atomic layer deposition of TiSi2 on itself. The slab was cut from the crystal at rev-vdW-DF2's lattice (a = 4.805, b = 8.267, c = 8.541 Å), and is 7.5 Å thick, with its lowest 50% of atoms held and Si and Ti outermost. In rev-vdW-DF2 its surface energy is 10% above that of the lowest face that was tried, (111), at chemical potentials midway between those of the film's equilibria with its two neighbouring solids. In rev-vdW-DF2's tests of this slab with Cl, CO and an adatom, a finer k-mesh than the energies' moved an energy of adsorption by up to 0.01 eV (0.8%), a wider cell (where the site was the same) by 0.008 eV (0.5%), and more held layers by 0.01 eV (0.7%), where the percentages are of those energies' mean size. By rev-vdW-DF2's static energies this ending would take up more Si even at the film's Si-poor limit, so a lone fragment here binds to a face that would probably be partly covered. The film is taken to be this form of the crystal, though it may grow in another, or be amorphous.", "method": "Plane-wave PAW DFT. rev-vdW-DF2 made the structures and vibrations, from starts that learned potentials proposed, and r²SCAN+rVV10, optB88-vdW and RPBE are single points on those structures. optB88-vdW is close kin to rev-vdW-DF2, so their agreement shows little, and RPBE has no dispersion, so it binds large fragments too weakly. A star marks what is adsorbed. Each fragment is alone in its cell on a clean face, where a film that grows is crowded and rough. Energies are electronic, with no zero-point energy unless they say so. The slab is Ti24Si48, with its lowest 36 atoms held, in a cell of 1.11 nm² by 25 Å, with a dipole correction. Its k-mesh is 2×2 shifted for structures and 3×3 shifted for energies, which are extrapolated from a Gaussian smearing of 0.2 eV. Each energy had a search for lower electronic states. rev-vdW-DF2's also tested for a magnet, and the other methods have spin only where it found one. Free molecules and solids were relaxed in rev-vdW-DF2 too, in cells and meshes of their own, and each method has one cutoff for them and the slab. Atoms count as bonded within 1.22 times the sum of their covalent radii plus 0.1 Å, and hollows of different stacking aren't told apart. Wavenumbers are with the slab held still, so by the reduced mass the stretch of a bond to one of its atoms is too low, by up to about half where that atom is much the lighter.", "search": "The learned potential PET-MAD relaxed 112 starts, which were made by docking it at random sites. It then tried 96 changes to the lowest. Another learned potential relaxed 144 more starts. DFT relaxed 5 of the proposed structures.", "known_errors": ["Against 9 binding energies of H, O and small molecules on Ru, Rh and Ir, derived from measurements, the mean absolute error was 0.33 eV (29% of the mean size) in rev-vdW-DF2, 0.49 (43%) in r²SCAN+rVV10, 0.33 (29%) in optB88-vdW and 0.29 (25%) in RPBE. In rev-vdW-DF2, all of them were too strong. RPBE's error is mostly that of NH₃ and two alkanes, which it binds too weakly or not at all. In rev-vdW-DF2, 7 differences between them of over 0.2 eV (0.61 on average) were 25% off, and 100% had the right sign. So rev-vdW-DF2 missed our pass mark (0.2 eV and 25%, with differences under 50% off and 85% right in sign). Trends between faces are barely tested. No measured case had a halogen, a precursor or a large ligand, or was on Mo or a compound.", "A random 75 early fragments were searched again, about three times as hard and from another seed. In rev-vdW-DF2 that found a state over 0.1 eV lower (3% of a mean formation energy) in 6 of them, by at most 0.8 eV. The larger ones among them had had about 50 to 65 starts on PET-MAD, where later ones have 112."], "first_starts_that_became_something_else_on_PET-MAD": {"SiClOCH(CH3)2* + Cl*": 42, "SiOCH(CH3)2* + 2 Cl*": 18, "CH3CH(CH3)O* + 2 Cl* + Si*": 1}, "formation_energy_eV": {"reaction": "3 CH4(g) + H2O(g) + SiH4(g) + 2 HCl(g) → SiCl2OCH(CH3)2* + 6.5 H2(g)", "rev-vdW-DF2": -2.84, "r²SCAN+rVV10": -2.65, "optB88-vdW": -3.02, "RPBE": -0.53, "range": "2.49 eV, 110% of their mean size (0.37 eV without RPBE)", "signs": "agree"}, "in_rev-vdW-DF2": {"bonded": "O to 1 Ti; Si to 2 Ti; Cl to 1 Ti", "bonds_to_the_slab_Å": {"O11–Ti(s)": [2.09], "Si12–Ti(s)": [2.56, 2.88], "Cl13–Ti(s)": [2.53]}, "own_bonds_Å": {"C1–C5": 1.51, "C5–C7": 1.52, "C5–O11": 1.49, "O11–Si12": 1.74, "Si12–Cl13": 2.42, "Si12–Cl14": 2.11}, "bader_charge_e": -0.76, "bader_charges_e": {"C1": 0.02, "C5": 0.4, "C7": 0.02, "O11": -1.33, "Si12": 1.45, "Cl13": -0.68, "Cl14": -0.74}, "work_function_eV": {"clean": 4.38, "with_it": 4.26}, "d_band_centre_of_the_bonded_atoms_when_clean_eV": 1.04, "largest_move_of_a_slab_atom_Å": 0.18, "wavenumbers_cm-1": "20 55 61 67 99 104 126 137 158 169 197 236 245 264 330 381 421 440 486 612 798 878 911 916 1076 1130 1163 1319 1330 1354 1369 1423 1427 1438 1448 2932 2938 2980 3001 3013 3022 3023", "poses_and_their_eV_above_it_on_the_structures_mesh": [["O to 1 Ti; Si to 2 Ti; Cl to 1 Ti", 0.0], ["O to 1 Ti; Si to 2 Ti; Cl to 1 Ti", 0.13], ["O to 1 Ti; Si to 1 Si and 1 Ti; Cl to 1 Ti", 0.36]], "structure_Å": "C1 0.00 0.00 3.32; H2 -0.93 -0.55 3.09; H3 0.12 0.81 2.58; H4 -0.10 0.45 4.31; C5 1.20 -0.92 3.31; H6 1.08 -1.71 4.07; C7 2.53 -0.21 3.50; H8 2.67 0.55 2.71; H9 3.36 -0.92 3.47; H10 2.54 0.31 4.47; O11 1.27 -1.65 2.02; Si12 1.35 -3.37 1.74; Cl13 -1.00 -3.68 2.25; Cl14 2.08 -4.09 3.58; Ti(s) 1.42 -1.05 0.02; Ti(s) 2.33 -4.00 -0.54; Ti(s) -2.12 -4.25 0.06"}, "doubts": ["Some of these results are doubtful; see the notes after them."], "notes_on_the_results": {"doubts": ["In DFT 1 of its 5 starts didn't stay whole, and the lowest of those became SiClOCH(CH3)2* + Cl*, so this minimum may be a high and short-lived one, whose energy is no guide to how strongly the face binds it."]}, "run_times": ["a search for a fragment's poses with the learned potential PET-MAD (86 atoms): 993 s on 16 vCPUs (Intel Xeon).", "relaxations with a learned potential, and not DFT (86 atoms): 28 s on one shared H100.", "rev-vdW-DF2 relaxation of a slab, 6 runs (72 to 86 atoms): 31 to 620 s each on 16 vCPUs (AMD EPYC, Intel Xeon).", "rev-vdW-DF2 single point on a slab, with a search for lower electronic states, 3 runs (72 to 86 atoms): 14 to 690 s each on 16 vCPUs (AMD EPYC, Intel Xeon).", "r²SCAN+rVV10 single point on a slab, with a search for lower electronic states, 2 runs (72 to 86 atoms): 104 to 251 s each on 16 vCPUs (AMD EPYC, Intel Xeon).", "optB88-vdW single point on a slab, with a search for lower electronic states, 2 runs (72 to 86 atoms): 31 to 54 s each on 16 vCPUs (AMD EPYC).", "RPBE single point on a slab, with a search for lower electronic states, 2 runs (72 to 86 atoms): 33 to 40 s each on 16 vCPUs (AMD EPYC, Intel Xeon).", "rev-vdW-DF2 force constants of an adsorbate by finite differences in the DFT code, 3 runs (86 atoms): 427 to 839 s each on 16 vCPUs (AMD EPYC, Intel Xeon)."]}